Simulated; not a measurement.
{"formula": "CuInZrSeS2", "space_group": "Cmcm", "property": "phonon spectrum", "method": {"name": "harmonic phonons by finite displacements in r²SCAN", "program": "Our DFT code for the forces and phonopy 4.13 for the interpolation, with our own scripts for the force constants and sums", "known_error": "In our tests of r²SCAN, 11 of 136 crystals with a measured structure had an imaginary mode, and in 7 crystals whose lowest mode was at 20i to 73i cm⁻¹, VASP's lay within 9 cm⁻¹ of it."}, "notes": ["The force constants are from frozen waves at 6 distinct wavevectors, on a superlattice that is at least 7 Å across.", "The LO–TO splitting is from Born charges and ε∞ found by perturbation theory in our DFT code with r²SCAN.", "The optical frequencies at Γ are without the shift of the longitudinal modes.", "The zone's boundary is listed only where a wave doubles the cell.", "The dispersion's lines are in the reciprocal axes of the conventional cell, and run from Γ up to the wave that doubles the primitive cell. A point with * is interpolated, which is least sure for the lowest branches, and can make a real mode imaginary. At ζ = 0 the longitudinal modes have their shift for that direction. On a superlattice under 10 Å across, a low mode with * can be off by half or more, as one was in our test of HfVGe.", "A negative frequency is an imaginary one.", "Wavevectors q are in the reciprocal axes of the conventional cell. After ≡ comes the shortest equivalent one.", "The remaining notes are on the crystal's structure and ground state.", "r²SCAN puts Cu's and Ag's filled d levels too high, so such a compound's gap is typically 0.6 to 1.1 eV too narrow, and can close."], "caution": "Some of these results are doubtful; see the notes after them.", "structure": {"cell": {"a": 3.74, "b": 14.302, "c": 10.024}, "sites": [["Cu", "4c", 0, 0.464, 0.25], ["In", "4c", 0, 0.7577, 0.25], ["Zr", "4a", 0, 0, 0], ["Se", "4c", 0, 0.0745, 0.25], ["S", "8f", 0, 0.3806, 0.0572]], "relaxed_in": "r²SCAN", "starting_structure": "a calculated one from the Open Quantum Materials Database"}, "values": {"has_imaginary_modes": true, "most_imaginary_frequency_cm-1": -18, "most_imaginary_at": "q = (1, 0, 0) ≡ (0, 1, 0)", "highest_frequency_cm-1": 317, "optical_frequencies_at_gamma_cm-1": [19, 23, 27, 44, 47, 58, 66, 71, 71, 75, 77, 87, 109, 110, 142, 146, 154, 161, 162, 171, 182, 184, 201, 221, 222, 240, 256, 262, 272, 296, 297, 298, 301], "highest_longitudinal_frequency_at_gamma_cm-1": 317, "frequencies_at_zone_boundary_cm-1": {"q = (1, 0, 0) ≡ (0, 1, 0)": [-18, 20, 24, 28, 36, 37, 40, 54, 65, 68, 71, 71, 80, 89, 92, 109, 111, 147, 147, 154, 163, 165, 168, 185, 186, 201, 221, 222, 239, 253, 262, 264, 297, 300, 301, 316], "q = (1/2, 1/2, 0)": [-12, -8, 35, 37, 58, 67, 71, 79, 81, 83, 88, 91, 91, 99, 101, 149, 149, 168, 175, 176, 176, 188, 192, 199, 218, 222, 225, 227, 238, 249, 279, 282, 284, 286, 290, 294], "q = (1/2, 1/2, 1/2)": [-10, -10, 36, 36, 64, 64, 80, 80, 86, 86, 94, 94, 97, 97, 121, 121, 166, 166, 176, 176, 178, 178, 196, 196, 220, 220, 226, 226, 243, 243, 281, 281, 284, 284, 293, 293], "q = (0, 0, 1/2)": [9, 9, 22, 22, 42, 42, 47, 47, 61, 61, 72, 72, 89, 89, 103, 103, 129, 129, 144, 144, 168, 168, 182, 182, 211, 211, 222, 222, 260, 260, 272, 272, 295, 295, 301, 301], "q = (1, 0, 1/2) ≡ (0, 1, 1/2)": [24, 24, 25, 25, 45, 45, 53, 53, 56, 56, 72, 72, 91, 91, 105, 105, 131, 131, 146, 146, 166, 166, 184, 184, 199, 199, 221, 221, 251, 251, 262, 262, 300, 300, 306, 306]}, "dispersion_cm-1": {"(ζ, 0, 0)": {"ζ = 0": [0, 0, 0, 19, 23, 35, 44, 47, 58, 66, 71, 73, 75, 77, 87, 109, 110, 146, 154, 161, 162, 170, 182, 184, 201, 221, 222, 240, 256, 262, 268, 272, 296, 297, 297, 301], "ζ = 1/2*": [-15, 5, 33, 39, 60, 67, 68, 79, 82, 83, 88, 91, 92, 99, 101, 149, 149, 168, 175, 176, 177, 187, 192, 199, 218, 221, 227, 227, 238, 248, 279, 282, 283, 287, 289, 294], "ζ = 1": [-18, 20, 24, 28, 36, 37, 40, 54, 65, 68, 71, 71, 80, 89, 92, 109, 111, 147, 147, 154, 163, 165, 168, 185, 186, 201, 221, 222, 239, 253, 262, 264, 297, 300, 301, 316]}, "(0, ζ, 0)": {"ζ = 0": [0, 0, 0, 19, 23, 27, 44, 47, 66, 71, 71, 75, 77, 87, 96, 110, 114, 142, 146, 154, 162, 163, 171, 182, 184, 206, 221, 222, 240, 256, 262, 276, 297, 297, 301, 317], "ζ = 1/2*": [-11, 17, 23, 24, 31, 32, 40, 46, 67, 70, 71, 72, 78, 88, 95, 110, 113, 145, 147, 154, 163, 164, 169, 184, 185, 204, 221, 222, 240, 254, 261, 271, 297, 299, 301, 316], "ζ = 1": [-18, 20, 24, 28, 36, 37, 40, 54, 65, 68, 71, 71, 80, 89, 92, 109, 111, 147, 147, 154, 163, 165, 168, 185, 186, 201, 221, 222, 239, 253, 262, 264, 297, 300, 301, 316]}, "(0, 0, ζ)": {"ζ = 0": [0, 0, 0, 22, 23, 27, 44, 47, 58, 66, 71, 71, 77, 83, 109, 110, 119, 142, 146, 161, 162, 171, 182, 184, 201, 208, 221, 222, 256, 262, 270, 272, 296, 297, 298, 301], "ζ = 1/4*": [-6, 17, 18, 23, 32, 39, 44, 53, 59, 61, 70, 71, 72, 93, 106, 109, 121, 143, 145, 148, 164, 170, 182, 183, 206, 210, 221, 222, 257, 262, 270, 272, 295, 296, 299, 301], "ζ = 1/2": [9, 9, 22, 22, 42, 42, 47, 47, 61, 61, 72, 72, 89, 89, 103, 103, 129, 129, 144, 144, 168, 168, 182, 182, 211, 211, 222, 222, 260, 260, 272, 272, 295, 295, 301, 301]}}, "density_of_states": {"bin_width_cm-1": 20, "percent_of_modes": [3, 7, 7, 9, 11, 6, 2, 6, 8, 7, 3, 8, 6, 3, 11, 1], "percent_imaginary": 1.2}, "mean_frequency_cm-1": null, "zero_point_energy_meV_per_atom": null, "vibrational_entropy_J_per_K_mol_atoms": null, "isochoric_heat_capacity_J_per_K_mol_atoms": null}, "ground_state": {"method": "r²SCAN", "program": "our DFT code", "energy_above_hull_meV_per_atom": 82, "magnetic_order": "none"}, "notes_on_the_results": {"notes": ["There are imaginary modes at 3 of the 6 wavevectors that were calculated. The lowest calculated mode is 18i cm⁻¹ at the zone-boundary point q = (1, 0, 0) ≡ (0, 1, 0). It has 29% of its kinetic energy on In, 27% on Zr, 18% on Se, 14% on S and 11% on Cu, and moves the atoms mostly along c. So the crystal would probably distort at 0 K, unless zero-point motion prevents it. Heat can make such a structure stable, which harmonic phonons can't show.", "The sums over the modes don't count as values, since they need every mode to be real. With every imaginary mode, which is 1.2% of all, taken as a real one of the same size, the sums over the zone give a mean frequency of 153 cm⁻¹, a zero-point energy of 28.5 meV per atom, and at 298 K an entropy of 39.5 and a heat capacity of 23.5 J/(K·mol of atoms)."]}, "run_times": {"this_property": ["Our DFT code, r²SCAN single point (12 atoms, 192 k-points): 30 s on 4 vCPUs (AMD EPYC).", "Our DFT code, r²SCAN single point, 56 runs: from 19 s (12 atoms, 192 k-points) to 64 s (24 atoms, 96 k-points) on 16 vCPUs, summing to 39 min.", "Our DFT code, r²SCAN DFPT permittivity and Born charges with their ground state (12 atoms, 144 k-points, further k-points of its own for the field's response): 96 s on 16 vCPUs (AMD EPYC).", "phonopy, phonon spectrum and thermal properties from given force constants (12 atoms): 3 s on 4 vCPUs (AMD EPYC).", "phonopy, phonon density of states from given force constants (12 atoms): 2 s on 4 vCPUs (AMD EPYC).", "phonopy, phonon dispersion from given force constants (12 atoms): 2 s on 4 vCPUs (AMD EPYC).", "Together these used 11 vCPU-hours."]}}